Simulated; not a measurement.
{"formula": "Ca11Si4O18S", "space_group": "I4/mmm", "property": "lattice thermal conductivity", "of": {"temperature_K": 300}, "method": {"name": "harmonic phonons by finite displacements in r²SCAN", "program": "Our DFT code for the forces and phonopy 4.13 for the interpolation, with our own scripts for the force constants and sums", "known_error": "In our tests of r²SCAN, 11 of 136 crystals with a measured structure had an imaginary mode, and in 7 crystals whose lowest mode was at 20i to 73i cm⁻¹, VASP's lay within 9 cm⁻¹ of it."}, "notes": ["The remaining notes are on the crystal's structure and ground state.", "A measured crystal that otherwise matches it is reported with a distortion to a lower symmetry, which the calculated one lacks.", "The gap in r²SCAN is typically 20 to 30% too narrow, by our tests."], "caution": "Some of these results are doubtful; see the notes after them.", "values": {"conductivity_W_per_m_K": null}, "structure": {"cell": {"a": 10.425, "c": 8.829}, "sites": [["Ca", "2a", 0, 0, 0], ["Ca", "4c", 0, 0.5, 0], ["Ca", "16n", 0, 0.2492, 0.3011], ["Si", "8h", 0.2107, 0.2107, 0], ["O", "4d", 0, 0.5, 0.25], ["O", "16l", 0.1813, 0.3642, 0], ["O", "16m", 0.1446, 0.1446, 0.149], ["S", "2b", 0, 0, 0.5]], "relaxed_in": "r²SCAN", "starting_structure": "a measured one from the Crystallography Open Database"}, "ground_state": {"method": "r²SCAN", "program": "our DFT code", "energy_above_hull_meV_per_atom": 21, "magnetic_order": "none"}, "notes_on_the_results": {"notes": ["No conductivity was calculated, since the Boltzmann equation needs every phonon to be real.", "There are imaginary modes at 4 of the 4 wavevectors that were calculated. The lowest calculated mode is 62i cm⁻¹ at Γ. It has 51% of its kinetic energy on O and 46% on Ca. O moves furthest. So the crystal would distort at 0 K, unless zero-point motion prevents it. Heat can make such a structure stable, which harmonic phonons can't show.", "The remaining notes are on the crystal's structure and ground state.", "The crystal's relaxation began in space group I-4m2 with 34 atoms in the primitive cell, and ended within 0.03 Å of the higher symmetry of space group I4/mmm."]}, "run_times": {"this_property": ["Our DFT code, r²SCAN single point (34 atoms, 32 k-points): 23 s on 4 vCPUs (AMD EPYC).", "Our DFT code, r²SCAN single point, 74 runs: from 13 s (34 atoms, 32 k-points) to 75 s (68 atoms, 16 k-points) on 16 vCPUs, summing to 36 min.", "Our DFT code, r²SCAN DFPT permittivity and Born charges with their ground state (34 atoms, 3×3×3 k-mesh, further k-points of its own for the field's response): 17 s on 16 vCPUs (AMD EPYC).", "phonopy, phonon spectrum and thermal properties from given force constants (34 atoms): 6 s on 4 vCPUs (AMD EPYC).", "phonopy, phonon density of states from given force constants (34 atoms): 2 s on 4 vCPUs (AMD EPYC).", "Together these used 9.7 vCPU-hours."]}}